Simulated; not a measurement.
{"formula": "Li3CdSi", "space_group": "Cmcm", "property": "plasma frequency and Fermi velocity", "method": {"name": "r²SCAN", "program": "The DFT code and BoltzTraP2 26.3.1", "known_error": "In our tests on 28 metals, its plasma frequencies missed the measured ones by 13% in the median and were mostly too high, most of all in the magnets Fe and FeSn, at 1.7 and 2.6 times the measured."}, "notes": ["BoltzTraP2 interpolated the bands from 240 irreducible k-points. The sums over the Fermi surface are at 300 K, without spin–orbit coupling. The plasma frequency is Drude's, unscreened. All electrons are taken to have one mean free path λ, which isn't calculated. Correlations that make electrons heavier are left out."], "values": {"plasma_frequency_eV": 4.09, "rms_fermi_velocity_1e5_m_per_s": 7.56, "resistivity_times_mean_free_path_1e-16_ohm_m2": 23.7, "lowest_plasma_frequency_eV": 3.41, "highest_plasma_frequency_eV": 4.39, "resistivity_times_mean_free_path_along_best_axis_1e-16_ohm_m2": 21.3, "resistivity_times_mean_free_path_along_worst_axis_1e-16_ohm_m2": 30.3}, "structure": {"cell": {"a": 4.436, "b": 15.8, "c": 4.509}, "sites": [["Li", "4c", 0, 0.0546, 0.25], ["Li", "4c", 0, 0.2506, 0.25], ["Li", "4c", 0, 0.6618, 0.25], ["Cd", "4c", 0, 0.4409, 0.25], ["Si", "4c", 0, 0.846, 0.25]], "relaxed_in": "r²SCAN", "starting_structure": "a calculated one from the Alexandria database"}, "ground_state": {"method": "r²SCAN", "program": "dft", "energy_above_hull_meV_per_atom": 0, "magnetic_order": "none"}, "notes_on_the_results": {"notes": ["The plasma frequency is 4.39 eV along c, 4.38 along a and 3.41 along b, with a root mean square of 4.09. On their own k-mesh, these sums have 0.18 states per eV and atom at the Fermi level.", "The resistivity times λ is 21.3 × 10⁻¹⁶ Ω m² along a, 21.3 along c and 30.3 along b, with a harmonic mean of 23.7."]}, "run_times": {"this_property": ["r²SCAN single point with band energies, 3 runs (10 atoms, 280 k-points): from 9 s (bands at 96 k-points) to 20 s (bands at 320 k-points) on 16 vCPUs (Intel Xeon), summing to 41 s.", "BoltzTraP2, band interpolation and Boltzmann transport, 2 runs (10 atoms, 4 bands): 6 s (96 irreducible k-points) and 6 s (240 irreducible k-points) on 4 vCPUs (AMD EPYC).", "Together these used 12 vCPU-minutes."]}}